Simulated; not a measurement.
{"formula": "MgZnMn4S8", "space_group": "C2/m", "property": "relaxed structure and formation energy", "method": {"name": "r²SCAN", "program": "dft", "known_error": "On magnetic metals in our tests, it missed measured formation enthalpies by 0.08 eV per atom and volumes by 2% on average. Its competing phases and elements may have used any of our builds. Put on one zero, their energies agreed within 0.13 meV per atom in nine of ten, but about one magnetic run in fifty ended in another state."}, "notes": ["A learned potential took the relaxation's first steps, and DFT finished it. No distortion of lower symmetry was looked for, except any that an order of spins or orbitals brings, so the crystal may be unstable against one.", "The hull is built from a list of measured and predicted phases of these elements, in the same method. Most of those were relaxed by a learned potential and then loosely by DFT, which in a few left the potential's cell as it was.", "In our tests the cohesive energies of 22 transition metals missed by 0.4 eV per atom on average, and a compound carries its elements' errors in proportion.", "A label such as Mn1 counts that element's sites, in the structure's order.", "r²SCAN can give a metal moments that are too large, or that the real one lacks, and can choose the wrong order."], "caution": "Some of these results are doubtful; see the notes after them.", "values": {"formation_energy_eV_per_atom": -0.955, "energy_above_hull_meV_per_atom": 80, "cohesive_energy_eV_per_atom": 3.79, "band_gap_eV": 0.0, "states_at_fermi_level_per_eV_per_atom": 0.07, "unenhanced_sommerfeld_coefficient_mJ_per_K2_per_mol_of_atoms": 0.17, "density_g_per_cm3": 3.62, "volume_Å3_per_atom": 18.55, "magnetic_order": "antiferromagnetic", "kind_of_order_is_decided_in_this_method": true, "net_moment_μB_per_formula_unit": 0.0, "dimensions_of_bonding": 3, "is_polar": false, "nearest_neighbours_Å": {"Mn–S": 2.37, "Zn–S": 2.51, "Mg–S": 2.55}, "neighbours": {"Mg": "6 S at 2.55 Å [MgS₆ octahedron, angles 83 to 97°]", "Zn": "6 S (2 at 2.51 and 4 at 2.53 Å) [ZnS₆ octahedron, angles 83 to 97°]", "Mn1 and Mn2": "6 S at 2.52 to 2.56 Å [MnS₆ octahedron, angles 83 to 97°]", "Mn3": "6 S (2 at 2.37, 2 at 2.38 and 2 at 2.39 Å) [MnS₆ octahedron, angles 85 to 95°]", "S1": "3 Mn (2 at 2.38 and 1 at 2.56 Å) and 1 Zn at 2.51 Å", "S2": "3 Mn (2 at 2.39 and 1 at 2.52 Å) and 1 Mg at 2.55 Å", "S3": "3 Mn (1 at 2.37, 1 at 2.53 and 1 at 2.55 Å), 1 Zn at 2.53 Å and 1 Mg at 2.55 Å"}, "shortest_distances_of_other_pairs_Å": {"Mg–Mn": 3.52, "Zn–Mn": 3.52, "Mn–Mn": 3.52, "Mg–Zn": 3.65}, "lowest_mixture_of_other_formulas": [{"formula": "MnS2", "space_group": "P-3m1", "share_of_atoms": 0.429, "formation_energy_eV_per_atom": -0.782, "structure_is_by_analogy": true}, {"formula": "MnS", "space_group": "F-43m", "share_of_atoms": 0.286, "formation_energy_eV_per_atom": -1.12, "structure_is_from": "the Materials Project"}, {"formula": "MgS", "space_group": "Fm-3m", "share_of_atoms": 0.143, "formation_energy_eV_per_atom": -1.677, "structure_is_from": "the Materials Project"}, {"formula": "ZnS", "space_group": "F-43m", "share_of_atoms": 0.143, "formation_energy_eV_per_atom": -0.982, "structure_is_from": "the Materials Project"}], "energy_above_that_mixture_meV_per_atom": 80}, "structure": {"cell": {"a": 12.511, "b": 7.041, "c": 7.297, "beta": 126.1}, "sites": [["Mg", "2a", 0, 0, 0], ["Zn", "2c", 0, 0, 0.5], ["Mn", "2b", 0, 0.5, 0], ["Mn", "2d", 0, 0.5, 0.5], ["Mn", "4e", 0.25, 0.25, 0], ["S", "4i", 0.2476, 0, 0.7771], ["S", "4i", 0.2512, 0, 0.222], ["S", "8j", 0.0151, 0.2498, 0.7639]], "relaxed_in": "r²SCAN", "before_relaxation": {"source": "a calculated one from the Materials Project", "space_group": "C2/m", "cell": {"a": 12.475, "b": 7.006, "c": 7.346, "beta": 126.03}, "sites": [["Mg", "2a", 0, 0, 0], ["Zn", "2c", 0, 0, 0.5], ["Mn", "2b", 0, 0.5, 0], ["Mn", "2d", 0, 0.5, 0.5], ["Mn", "4e", 0.25, 0.25, 0], ["S", "4i", 0.25, 0, 0.7811], ["S", "4i", 0.2535, 0, 0.2232], ["S", "8j", 0.0139, 0.2514, 0.7634]]}}, "notes_on_the_results": {"notes": ["The states at the Fermi level are averaged over about 0.1 eV. Its bands overlap so little that this average may be what gives it most of them, so they and the Sommerfeld coefficient are only rough.", "Through its 6 S, Mg shares edges with 2 Zn and 6 Mn, and corners with 6 Mn. Through its 6 S, Zn shares edges with 2 Mg and 6 Mn, and corners with 6 Mn. Through its 6 S, Mn1 shares edges with 2 Mg and 6 Mn, and corners with 6 Zn. Through its 6 S, Mn2 shares edges with 2 Zn and 6 Mn, and corners with 6 Mg. Through its 6 S, Mn3 shares edges with 2 Mg, 2 Zn and 6 Mn.", "The formation energy is relative to hcp Mg, hcp Zn, antiferromagnetic δ-Mn (lower in r²SCAN than its usual form) and orthorhombic S₈.", "Another structure of this formula, one from the Materials Project in space group I-4m2, lies 38 meV per atom below the crystal. That structure has a formation energy of −0.992 eV per atom and 19.1 Å³ per atom, and is listed with 14 atoms in its primitive cell. On its own mesh of k-points, that structure's gap is 0.2 eV in r²SCAN (a full calculation may find another magnetic order, and a gap that differs by about 1 eV).", "The MnS in the mixture lies 45 meV per atom below its usual form, which is in space group Fm-3m (COD 9008675).", "In its magnetic order, a distortion shifts atoms by up to 0.09 Å, which is averaged out in the structure that is given. Before that averaging, Mn1 has 6 S (3 at 2.53, 2 at 2.57 and 1 at 2.60 Å); Mn2 has 6 S (1 at 2.50, 2 at 2.52 and 3 at 2.55 Å).", "It has no gap, as the valence and conduction bands overlap, by at least 0.13 eV.", "Its bands, in r²SCAN, touch or overlap only slightly, and that functional can close a real gap."]}, "run_times": {"relaxation_and_ground_state": ["The learned potential PET-OMat, first guess at the structure, which DFT may not use (14 atoms): 9 s on 4 vCPUs (AMD EPYC).", "r²SCAN single point (14 atoms, 48 k-points, spin-polarised): 19 s on 4 vCPUs (AMD EPYC).", "r²SCAN single point, 21 runs (spin-polarised): from 11 s (14 atoms, 192 k-points, light settings) to 57 s (28 atoms, 192 k-points) on 16 vCPUs (AMD EPYC), summing to 7.9 min.", "r²SCAN relaxation, 5 runs (spin-polarised): from 17 s (14 atoms, 144 k-points, 5 steps) to 57 s (28 atoms, 72 k-points, 6 steps) on 16 vCPUs (AMD EPYC), summing to 3.3 min.", "r²SCAN single point with band energies, 3 runs (28 atoms, 192 k-points, spin-polarised): from 1.9 min (bands at 30 k-points) to 3.3 min (bands at 160 k-points) on 16 vCPUs (AMD EPYC), summing to 7.2 min.", "Together these used 4.9 vCPU-hours."]}}